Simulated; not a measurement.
{"material": "amorphous SiO₂/largely crystalline HfO₂ with an oxide layer of 75% W and 25% Yb", "family": "dipole layers between amorphous silica and largely crystalline hafnia", "design": {"dopant": "W", "codopant": "Yb", "share": 25}, "added_cations_1e14_per_cm2": {"W": 5.44, "Yb": 1.81}, "method": "Learned potentials made this structure. NEP89 quenched the two films, and PET-MAD relaxed them, and then, with every mass set to 25 u, melted the middle of the stack at 5000 K, held it at 3200 K for 4.5 ps, cooled it to 1400 K in 9 ps and then to 100 K, and relaxed it. r²SCAN in VASP at 420 eV (PAW, Γ point, dipole correction) then relaxed it for up to 12 steps, towards 0.12 eV/Å. Atoms tagged 0 stayed where the potentials put them, and those tagged 2 moved as one body. A threshold shift is the vacuum step of a blank, which is the same stack with a layer of HfO₂, less this stack's. The learned potential is poor for open 4f shells, so it melted Lu in place of Yb, and only the DFT relaxation tells the two apart. There Yb is trivalent, with its 4f electrons held in the core, so their levels are left out of the gap. Our DFT code has no PAW file of Eu, Gd or Yb with 4f in the core, so VASP calculated these cells. The undoped ones are our DFT code's.", "check_against_measurements": "This method missed its check: for six elements, differences between mean shifts were 0.32 V off, where 0.25 was allowed and predicting no change gives 0.44. That supports a large change's direction, and not its size. The other quantities are unchecked. No measured shift was compared for W. No measured shift was compared for Yb.", "limits": "There is no silicon channel, gate metal or fixed charge, and the layer was put at the interface by hand. The potentials have no explicit long-range electrostatics. PET-MAD's energies favour large dipoles more than r²SCAN's do, so it probably exaggerates differences between layers. The slab's free faces can set its gap. The melt's height is fixed by an assumed volume for each oxide, which the added thickness mostly repeats.", "note": "This is one small glass. Its step scatters from glass to glass by 0.6 to 1.2 V, depending on the layer, so only the mean of many is a prediction. A state's shares are of its weight inside VASP's PAW spheres, and another division would give other shares.", "zero_of_the_shifts": "The blank only adds HfO₂ to HfO₂, which should shift nothing, yet its vacuum step lies 0.26 ± 0.05 V from that of the stack with no layer, for an unknown cause. So the zero of these shifts is unsure by about that much, and those from the blank were mostly more negative than the measured ones. This layer's mean shift is negative from the blank and positive from the stack with no layer, so the calculation doesn't show which way it moves a threshold.", "threshold_shift_of_all_cells_V": {"mean": -0.183, "standard_error": 0.09, "cells": 126, "mean_from_the_stack_with_no_layer": 0.083}, "r2SCAN": {"vacuum_step_hafnia_less_silica_eV": -0.952, "slab_gap_eV": 2.29, "highest_filled_state_shares": {"Si": 0.0, "O": 0.93, "Hf": 0.07, "W": 0.0, "Yb": 0.0}, "lowest_empty_state_shares": {"Si": 0.01, "O": 0.2, "Hf": 0.0, "W": 0.78, "Yb": 0.0}, "threshold_shift_V": -0.441, "largest_force_left_eV_per_angstrom": 0.412, "dopants": {"W": {"effective_coordination_number": 4.41, "oxygen_bond_angstrom": 1.826, "share_of_its_oxygens_on_Si": 0.36, "share_of_its_oxygens_on_Hf": 0.24}, "Yb": {"effective_coordination_number": 5.85, "oxygen_bond_angstrom": 2.229, "share_of_its_oxygens_on_Si": 0.0, "share_of_its_oxygens_on_Hf": 0.8}}, "Si_O_Si_bridges": 42, "oxygens_on_one_Si": 12, "O_O_bonds": 0}, "structure_from_the_learned_potentials": {"cell_angstrom": [10.5, 10.5, 30.0], "elements": "Si O O O O O O O O O Si Si O Si O O O O O Si O O Si Si Si O O Si O O O O O Si Si Si Si O O O Si O Si O O Si O Si O O O O O O O Si Si O O Si O Si Si O O Si O O O O O Si Hf Hf O Hf Hf O O O Hf O Hf O O O O O O O O O O O Hf Hf O O O O O O O O O O O Hf O O O Hf O Hf Hf O Hf O O Hf O Hf Hf O O Hf O O Hf O O Hf Hf O Hf O O O Hf O Hf O O Hf O O O O O O W O O W O W O O Yb O O Yb W O O O O O O O O W W", "tags": "01001000000011111010000110011010001111010101011010101011001001100001111011121212221222222221112211222112122112121211121212221112211121211112122111111111111111111111111111111", "positions_angstrom": [[1.001, 0.464, 6.041], [0.622, 9.523, 10.069], [0.733, 9.462, 5.414], [10.414, 1.648, 5.699], [2.242, 1.341, 11.125], [9.079, 9.995, 8.378], [3.467, 5.588, 7.253], [7.79, 6.24, 5.053], [2.524, 7.428, 5.428], [0.857, 7.606, 7.366], [3.625, 1.691, 6.504], [9.263, 5.832, 5.635], [5.774, 2.41, 12.072], [4.124, 9.216, 11.286], [5.368, 1.51, 19.094], [8.044, 1.357, 12.385], [7.414, 6.586, 11.41], [1.061, 4.887, 7.602], [0.262, 10.028, 12.803], [0.24, 6.236, 7.995], [2.949, 3.075, 6.991], [9.174, 3.035, 7.732], [0.988, 7.881, 5.763], [8.225, 5.22, 11.114], [2.387, 4.394, 10.805], [4.939, 6.402, 5.104], [7.831, 2.153, 5.675], [0.775, 2.037, 10.952], [0.147, 6.506, 9.556], [4.55, 7.909, 7.185], [4.684, 1.652, 9.952], [6.599, 3.22, 7.732], [0.977, 0.293, 7.646], [2.572, 4.368, 7.865], [7.296, 2.537, 11.558], [0.026, 0.018, 8.929], [0.396, 6.342, 11.136], [7.367, 8.975, 10.232], [10.41, 6.859, 5.043], [5.24, 8.121, 11.73], [3.802, 6.824, 6.22], [7.63, 2.355, 9.981], [9.294, 2.764, 6.109], [8.12, 4.791, 9.53], [5.089, 1.95, 5.837], [6.463, 7.694, 10.74], [3.086, 4.355, 9.368], [7.906, 3.385, 8.709], [10.472, 2.011, 12.349], [3.947, 0.714, 7.738], [5.556, 1.011, 15.187], [9.305, 6.053, 7.26], [10.386, 1.396, 9.772], [6.349, 5.993, 7.214], [1.916, 5.82, 11.37], [5.493, 2.771, 18.017], [7.565, 9.588, 8.708], [6.233, 4.165, 5.278], [0.257, 7.728, 11.912], [6.339, 5.727, 5.608], [6.504, 0.295, 8.483], [4.93, 0.407, 8.942], [0.983, 9.12, 11.599], [2.498, 0.951, 5.593], [7.126, 8.416, 7.689], [6.422, 2.822, 6.145], [9.533, 4.225, 5.383], [9.728, 5.391, 11.663], [5.714, 7.036, 9.473], [7.678, 4.018, 12.03], [4.39, 9.566, 9.708], [5.906, 7.376, 7.92], [1.843, 2.694, 20.827], [8.847, 3.002, 20.897], [0.203, 4.441, 17.452], [8.845, 7.034, 24.528], [7.039, 0.032, 19.462], [1.842, 8.288, 22.944], [5.358, 9.5, 19.476], [1.845, 0.313, 23.139], [3.594, 9.7, 23.428], [5.344, 8.288, 22.946], [5.333, 7.959, 20.813], [0.097, 5.884, 24.952], [3.594, 3.077, 24.899], [8.844, 5.561, 23.142], [0.094, 8.324, 24.901], [5.343, 3.037, 22.943], [7.09, 3.076, 24.898], [7.094, 8.326, 24.904], [3.596, 0.637, 24.952], [3.029, 8.081, 15.958], [3.699, 4.178, 21.229], [9.237, 6.65, 18.246], [3.595, 4.449, 23.428], [0.094, 9.698, 23.43], [3.597, 6.84, 21.064], [5.148, 3.979, 19.085], [0.095, 3.075, 24.897], [7.093, 0.636, 24.957], [1.845, 3.038, 22.943], [7.104, 9.554, 21.315], [10.346, 6.906, 20.732], [3.595, 5.886, 24.955], [3.601, 9.393, 21.348], [8.844, 8.288, 22.946], [5.346, 0.312, 23.138], [8.976, 3.33, 17.334], [8.67, 7.84, 15.673], [5.343, 5.563, 23.139], [7.043, 4.06, 21.368], [7.094, 9.699, 23.432], [2.338, 3.332, 15.425], [1.846, 7.033, 24.526], [5.387, 2.911, 20.877], [9.813, 1.653, 14.841], [4.549, 7.005, 16.943], [8.843, 0.312, 23.143], [10.183, 1.826, 17.685], [5.345, 1.784, 24.526], [7.387, 1.675, 20.526], [8.844, 1.784, 24.528], [5.344, 7.034, 24.528], [7.093, 5.887, 24.952], [4.705, 7.141, 18.874], [3.592, 0.109, 19.71], [3.662, 1.643, 21.083], [0.095, 0.636, 24.953], [1.846, 1.785, 24.526], [7.104, 7.078, 20.63], [0.107, 9.392, 21.301], [1.746, 7.976, 20.837], [7.093, 4.45, 23.428], [0.142, 4.252, 21.212], [0.095, 4.449, 23.427], [2.071, 1.451, 19.097], [6.506, 6.483, 16.909], [10.486, 1.74, 20.692], [8.77, 8.167, 20.838], [1.847, 5.563, 23.136], [0.155, 5.372, 19.348], [3.59, 8.327, 24.898], [8.844, 3.038, 22.944], [3.538, 5.485, 19.474], [2.587, 8.883, 11.67], [5.717, 8.723, 15.575], [1.928, 4.029, 19.305], [8.604, 4.914, 15.96], [8.779, 9.539, 19.286], [4.194, 2.505, 17.063], [3.918, 2.597, 15.152], [2.555, 0.628, 15.416], [4.485, 0.061, 12.082], [9.488, 0.783, 13.414], [3.448, 3.665, 11.745], [8.294, 6.518, 16.707], [3.602, 5.42, 17.342], [4.927, 3.899, 14.735], [1.638, 2.899, 17.45], [1.961, 9.358, 19.446], [6.95, 2.856, 17.372], [0.206, 0.12, 19.192], [2.453, 9.73, 16.485], [1.008, 3.578, 10.583], [1.807, 6.56, 19.254], [3.584, 1.842, 13.5], [3.714, 10.176, 17.636], [7.168, 10.451, 17.248], [8.092, 10.217, 14.326], [0.812, 9.743, 17.116], [8.873, 4.041, 19.183], [6.672, 10.188, 15.563], [4.043, 1.856, 11.718]]}, "structure_after_r2SCAN": {"cell_angstrom": [10.5, 10.5, 30.0], "elements": "Si O O O O O O O O O Si Si O Si O O O O O Si O O Si Si Si O O Si O O O O O Si Si Si Si O O O Si O Si O O Si O Si O O O O O O O Si Si O O Si O Si Si O O Si O O O O O Si Hf Hf O Hf Hf O O O Hf O Hf O O O O O O O O O O O Hf Hf O O O O O O O O O O O Hf O O O Hf O Hf Hf O Hf O O Hf O Hf Hf O O Hf O O Hf O O Hf Hf O Hf O O O Hf O Hf O O Hf O O O O O O W O O W O W O O Yb O O Yb W O O O O O O O O W W", "tags": "01001000000011111010000110011010001111010101011010101011001001100001111011121212221222222221112211222112122112121211121212221112211121211112122111111111111111111111111111111", "positions_angstrom": [[1.001, 0.464, 6.041], [0.67, 9.463, 10.024], [0.733, 9.462, 5.414], [10.414, 1.648, 5.699], [2.299, 1.311, 11.298], [9.079, 9.995, 8.378], [3.467, 5.588, 7.253], [7.79, 6.24, 5.053], [2.524, 7.428, 5.428], [0.857, 7.606, 7.366], [3.625, 1.691, 6.504], [9.263, 5.832, 5.635], [5.912, 2.331, 12.031], [4.172, 9.19, 11.291], [6.308, 1.357, 19.481], [8.168, 1.323, 12.522], [7.44, 6.555, 11.419], [1.061, 4.887, 7.602], [0.437, 10.054, 12.758], [0.24, 6.236, 7.995], [2.949, 3.075, 6.991], [9.174, 3.035, 7.732], [0.988, 7.881, 5.763], [8.263, 5.195, 11.124], [2.457, 4.367, 10.823], [4.939, 6.402, 5.104], [7.831, 2.153, 5.675], [0.859, 2.011, 11.012], [0.184, 6.494, 9.556], [4.55, 7.909, 7.185], [4.656, 1.643, 10.009], [6.599, 3.22, 7.732], [0.977, 0.293, 7.646], [2.572, 4.368, 7.865], [7.445, 2.473, 11.597], [0.039, -0.005, 8.94], [0.446, 6.328, 11.136], [7.39, 8.952, 10.224], [10.41, 6.859, 5.043], [5.286, 8.095, 11.74], [3.802, 6.824, 6.22], [7.734, 2.329, 9.994], [9.294, 2.764, 6.109], [8.108, 4.783, 9.538], [5.089, 1.95, 5.837], [6.497, 7.668, 10.744], [3.109, 4.364, 9.363], [7.906, 3.385, 8.709], [10.561, 2.07, 12.412], [3.947, 0.714, 7.738], [6.29, 0.661, 15.524], [9.305, 6.053, 7.26], [10.467, 1.343, 9.844], [6.349, 5.993, 7.214], [1.959, 5.79, 11.378], [6.419, 2.621, 18.397], [7.565, 9.588, 8.708], [6.233, 4.165, 5.278], [0.301, 7.717, 11.908], [6.339, 5.727, 5.608], [6.504, 0.295, 8.483], [4.927, 0.436, 8.97], [1.053, 9.092, 11.56], [2.498, 0.951, 5.593], [7.126, 8.416, 7.689], [6.422, 2.822, 6.145], [9.533, 4.225, 5.383], [9.773, 5.379, 11.648], [5.738, 7.025, 9.472], [7.779, 3.975, 12.049], [4.444, 9.564, 9.722], [5.906, 7.376, 7.92], [2.773, 2.54, 21.277], [9.778, 2.876, 21.324], [1.138, 4.398, 17.914], [9.785, 6.878, 24.948], [7.948, -0.105, 19.867], [2.781, 8.132, 23.364], [6.27, 9.348, 19.872], [2.784, 0.157, 23.558], [4.534, 9.544, 23.848], [6.284, 8.132, 23.366], [6.255, 7.833, 21.235], [1.037, 5.728, 25.372], [4.534, 2.921, 25.319], [9.784, 5.405, 23.562], [1.034, 8.168, 25.32], [6.282, 2.881, 23.362], [8.03, 2.92, 25.318], [8.033, 8.17, 25.323], [4.535, 0.481, 25.372], [3.838, 7.771, 16.522], [4.656, 4.029, 21.676], [10.059, 6.54, 18.658], [4.534, 4.293, 23.847], [1.034, 9.542, 23.85], [4.536, 6.712, 21.517], [6.044, 3.803, 19.504], [1.035, 2.919, 25.317], [8.033, 0.48, 25.377], [2.784, 2.882, 23.362], [8.026, 9.462, 21.724], [11.242, 6.818, 21.112], [4.535, 5.73, 25.375], [4.53, 9.262, 21.756], [9.783, 8.132, 23.366], [6.286, 0.156, 23.558], [9.932, 3.263, 17.749], [9.248, 7.885, 16.15], [6.283, 5.407, 23.559], [7.975, 3.898, 21.791], [8.034, 9.543, 23.852], [3.219, 2.979, 15.876], [2.786, 6.877, 24.946], [6.333, 2.76, 21.288], [10.066, 1.613, 14.948], [5.4, 6.719, 17.409], [9.783, 0.156, 23.563], [11.147, 1.787, 18.071], [6.285, 1.628, 24.946], [8.344, 1.551, 20.877], [9.784, 1.628, 24.947], [6.283, 6.878, 24.948], [8.032, 5.731, 25.372], [5.616, 6.949, 19.305], [4.53, -0.019, 20.109], [4.608, 1.498, 21.485], [1.035, 0.48, 25.373], [2.785, 1.629, 24.946], [8.046, 7.01, 21.039], [1.051, 9.268, 21.721], [2.68, 7.879, 21.256], [8.033, 4.293, 23.847], [1.033, 4.132, 21.67], [1.035, 4.293, 23.847], [3.03, 1.363, 19.512], [7.354, 6.15, 17.365], [11.432, 1.628, 21.081], [9.704, 8.108, 21.261], [2.787, 5.407, 23.556], [1.053, 5.267, 19.816], [4.53, 8.171, 25.318], [9.783, 2.882, 23.364], [4.44, 5.327, 19.978], [2.642, 8.808, 11.618], [6.439, 8.391, 16.041], [2.812, 3.94, 19.839], [9.594, 4.864, 16.332], [9.725, 9.487, 19.701], [5.17, 2.346, 17.389], [4.756, 2.181, 15.447], [3.632, 0.216, 15.545], [4.5, 0.004, 12.148], [9.688, 0.78, 13.492], [3.526, 3.642, 11.766], [9.12, 6.415, 17.116], [4.427, 5.151, 17.844], [5.806, 3.42, 14.905], [2.638, 2.921, 17.94], [2.894, 9.256, 19.854], [7.902, 2.75, 17.791], [1.16, 0.045, 19.55], [3.412, 9.519, 16.84], [1.09, 3.534, 10.59], [2.735, 6.434, 19.737], [4.012, 1.885, 13.682], [4.615, 10.096, 18.004], [7.998, 10.241, 17.581], [8.579, 9.972, 14.439], [1.781, 9.712, 17.482], [9.827, 3.919, 19.615], [7.434, 9.842, 15.942], [4.133, 1.826, 11.867]]}, "run_times": ["melt and quench of 2 cells with the learned potential PET-MAD, 64 runs (173 atoms): 2,274 to 6,916 s each on 4 vCPUs (AMD EPYC, Intel Xeon).", "r²SCAN relaxation in VASP, 128 runs (173 atoms): 1,358 to 14,206 s each on 16 vCPUs (AMD EPYC, Intel Xeon).", "HSE06 single point in VASP, 4 runs (173 atoms): 2,264 to 3,886 s each on 16 vCPUs (AMD EPYC, Intel Xeon)."]}